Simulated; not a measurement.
{"material": "amorphous SiO₂/largely crystalline HfO₂ with an oxide layer of 50% Ba and 50% Sc", "family": "dipole layers between amorphous silica and largely crystalline hafnia", "design": {"dopant": "Sc", "codopant": "Ba", "share": 50}, "added_cations_1e14_per_cm2": {"Ba": 3.63, "Sc": 3.63}, "method": "Learned potentials made this structure. NEP89 quenched the two films, and PET-MAD relaxed them, and then, with every mass set to 25 u, melted the middle of the stack at 5000 K, held it at 3200 K for 4.5 ps, cooled it to 1400 K in 9 ps and then to 100 K, and relaxed it. r²SCAN at 500 eV (PAW, Γ point, dipole correction) then relaxed it for up to 12 steps, towards 0.12 eV/Å. Atoms tagged 0 stayed where the potentials put them, and those tagged 2 moved as one body. The undoped stacks' and crystalline oxides' values were calculated beforehand in the DFT code, with the same PAW files. A threshold shift is the vacuum step of a blank, which is the same stack with a layer of HfO₂, less this stack's.", "check_against_measurements": "This method missed its check: for six elements, differences between mean shifts were 0.32 V off, where 0.25 was allowed and predicting no change gives 0.44. That supports a large change's direction, and not its size. The other quantities are unchecked. No measured shift was compared for Ba. Measured with Sc alone, in other stacks: −0.05 V for a whole film of its oxide, with fixed charge taken out (Adachi et al., ECS Transactions 11(4), 157, 2007).", "limits": "There is no silicon channel, gate metal or fixed charge, and the layer was put at the interface by hand. The potentials have no explicit long-range electrostatics. PET-MAD's energies favour large dipoles more than r²SCAN's do, so it probably exaggerates differences between layers. The slab's free faces can set its gap. The melt's height is fixed by an assumed volume for each oxide, which the added thickness mostly repeats.", "note": "This is one small glass. Its step scatters from glass to glass by 0.6 to 1.2 V, depending on the layer, so only the mean of many is a prediction. A state's shares are as the DFT code divides it among the atoms, and another division would give other shares.", "zero_of_the_shifts": "The blank only adds HfO₂ to HfO₂, which should shift nothing, yet its vacuum step lies 0.26 ± 0.05 V from that of the stack with no layer, for an unknown cause. So the zero of these shifts is unsure by about that much, and those from the blank were mostly more negative than the measured ones.", "threshold_shift_of_all_cells_V": {"mean": -0.88, "standard_error": 0.081, "cells": 128, "mean_from_the_stack_with_no_layer": -0.615}, "r2SCAN": {"vacuum_step_hafnia_less_silica_eV": -1.065, "slab_gap_eV": 4.044, "highest_filled_state_shares": {"Si": 0.0, "O": 0.94, "Hf": 0.06, "Ba": 0.0, "Sc": 0.0}, "lowest_empty_state_shares": {"Si": 0.01, "O": 0.24, "Hf": 0.13, "Ba": 0.0, "Sc": 0.62}, "threshold_shift_V": -1.24, "largest_force_left_eV_per_angstrom": 0.118, "dopants": {"Ba": {"effective_coordination_number": 5.39, "oxygen_bond_angstrom": 2.684, "share_of_its_oxygens_on_Si": 0.74, "share_of_its_oxygens_on_Hf": 0.47}, "Sc": {"effective_coordination_number": 5.21, "oxygen_bond_angstrom": 2.104, "share_of_its_oxygens_on_Si": 0.55, "share_of_its_oxygens_on_Hf": 0.65}}, "Si_O_Si_bridges": 39, "oxygens_on_one_Si": 18, "O_O_bonds": 0}, "structure_from_the_learned_potentials": {"cell_angstrom": [10.5, 10.5, 29.0], "elements": "Si O Si Si Si O O Si O O Si O O O O O Si O Si O O O O Si O Si Si O O O O Si O O O Si Si Si O O O Si Si Si Si O Si O O O O O O Si O O Si O O O O O O O O O Si O O Si O O Hf Hf O O O O Hf O Hf O O O O O O O Hf O O O O Hf Hf O O O Hf Hf O O Hf Hf O O O Hf O O O O O O O Hf Hf O Hf O O O O O O O O Hf O Hf O Hf Hf O O Hf O Hf O Hf O Hf Hf O O Ba Ba O O O Sc Sc O Sc Ba O O Ba O O Sc O", "tags": "000101000001100001110101011000110100001110110110101011000011010011101011212221211122111211212222122122212211221122212211112211121211211221221111111111111111111111", "positions_angstrom": [[4.517, 4.554, 6.041], [3.075, 4.313, 6.734], [4.161, 9.939, 6.058], [9.027, 4.925, 15.648], [8.043, 7.101, 6.124], [4.499, 0.421, 9.986], [4.951, 3.144, 5.384], [3.866, 0.668, 8.539], [1.1, 3.578, 8.401], [8.564, 9.489, 8.49], [5.426, 1.963, 6.401], [2.604, 9.492, 11.082], [3.43, 3.478, 13.342], [9.339, 2.092, 8.129], [1.422, 2.11, 6.294], [8.844, 5.83, 5.527], [1.598, 0.598, 6.874], [0.614, 7.569, 15.168], [3.581, 0.29, 11.335], [9.902, 7.952, 12.897], [9.036, 8.365, 6.186], [2.987, 9.297, 13.961], [6.899, 2.22, 6.967], [9.668, 7.57, 14.431], [2.257, 0.732, 8.353], [4.462, 6.013, 10.712], [9.917, 7.036, 11.529], [7.51, 6.721, 7.621], [4.508, 1.939, 7.755], [8.569, 0.456, 6.232], [1.738, 4.104, 11.303], [2.199, 7.866, 11.109], [5.689, 4.797, 7.148], [3.249, 6.972, 10.171], [2.621, 10.382, 5.839], [6.006, 6.187, 7.92], [9.541, 4.578, 6.243], [8.461, 1.982, 6.748], [5.071, 6.587, 12.096], [5.666, 6.11, 9.527], [10.156, 5.476, 12.052], [9.264, 9.726, 7.022], [8.855, 10.002, 15.952], [3.115, 3.414, 11.75], [1.624, 3.633, 6.848], [4.216, 4.368, 10.939], [4.032, 4.272, 14.649], [5.227, 0.574, 5.586], [2.335, 7.211, 12.554], [0.638, 4.596, 5.983], [10.453, 5.244, 16.365], [5.017, 7.252, 7.199], [0.653, 7.614, 10.62], [4.442, 10.052, 14.038], [9.304, 4.631, 7.876], [4.519, 5.859, 5.05], [5.155, 7.275, 5.573], [0.322, 10.137, 7.067], [8.429, 7.042, 10.971], [2.975, 1.809, 11.427], [6.736, 7.377, 5.189], [3.097, 5.607, 14.862], [4.384, 8.617, 5.152], [4.37, 9.854, 7.698], [10.409, 2.876, 12.756], [9.768, 3.599, 10.334], [0.175, 3.975, 11.66], [8.979, 3.137, 5.726], [5.39, 8.75, 14.237], [10.008, 3.449, 8.761], [4.695, 0.056, 12.474], [8.8, 6.173, 14.559], [3.709, 2.97, 22.43], [3.542, 8.898, 18.235], [8.952, 1.559, 21.945], [3.711, 1.598, 23.904], [1.962, 4.088, 22.128], [1.408, 0.779, 14.741], [0.21, 2.973, 22.425], [4.452, 0.84, 15.0], [6.945, 9.271, 18.657], [3.743, 2.37, 20.176], [5.458, 1.559, 21.944], [3.707, 6.858, 23.875], [10.307, 9.832, 16.686], [5.68, 2.744, 18.251], [3.354, 7.774, 16.167], [1.964, 9.344, 22.116], [5.235, 6.537, 19.804], [7.117, 5.61, 19.957], [7.21, 4.418, 23.948], [2.154, 9.966, 19.343], [3.706, 4.416, 23.95], [0.213, 8.228, 22.396], [5.458, 5.566, 23.514], [8.958, 4.085, 22.133], [2.746, 10.36, 16.891], [3.715, 9.654, 23.934], [8.962, 0.303, 23.522], [0.246, 9.074, 18.642], [5.457, 4.086, 22.138], [0.212, 4.418, 23.943], [7.212, 8.224, 22.4], [3.858, 3.958, 18.508], [0.209, 6.858, 23.868], [5.455, 6.813, 21.922], [7.124, 8.072, 20.294], [8.86, 6.78, 19.844], [5.467, 9.342, 22.119], [1.962, 6.818, 21.918], [7.792, 5.002, 16.704], [7.228, 2.878, 20.291], [7.207, 1.6, 23.906], [0.214, 9.655, 23.934], [0.211, 1.599, 23.895], [8.978, 1.744, 19.81], [3.714, 8.225, 22.398], [7.207, 6.858, 23.877], [2.559, 1.704, 16.105], [7.419, 0.383, 19.756], [0.001, 7.973, 20.276], [8.807, 2.731, 18.085], [8.954, 6.814, 21.919], [7.216, 9.655, 23.939], [1.612, 7.841, 17.851], [3.862, 8.026, 20.097], [2.182, 4.966, 17.79], [1.961, 5.566, 23.507], [10.384, 0.407, 19.394], [7.207, 2.972, 22.431], [2.269, 2.365, 18.149], [5.614, 1.483, 19.82], [8.959, 5.566, 23.509], [5.419, 5.246, 18.028], [8.829, 0.757, 14.948], [5.464, 0.304, 23.523], [1.965, 1.561, 21.943], [7.346, 4.239, 18.554], [8.962, 9.343, 22.117], [1.965, 0.304, 23.52], [7.542, 10.144, 16.904], [1.827, 1.356, 19.839], [1.858, 6.371, 16.418], [8.79, 8.201, 18.332], [0.293, 2.783, 20.183], [6.619, 2.126, 15.758], [7.313, 5.048, 12.37], [8.628, 8.601, 15.119], [3.842, 3.338, 15.989], [3.908, 5.083, 20.068], [0.356, 3.817, 17.91], [3.783, 7.372, 13.794], [5.483, 7.937, 18.112], [10.284, 2.096, 14.563], [6.962, 8.879, 10.008], [0.796, 2.789, 16.166], [8.8, 3.576, 14.825], [6.237, 6.94, 15.92], [9.417, 5.114, 18.932], [5.575, 4.665, 14.442], [1.685, 9.406, 15.491], [5.047, 10.376, 18.762]]}, "structure_after_r2SCAN": {"cell_angstrom": [10.5, 10.5, 29.0], "elements": "Si O Si Si Si O O Si O O Si O O O O O Si O Si O O O O Si O Si Si O O O O Si O O O Si Si Si O O O Si Si Si Si O Si O O O O O O Si O O Si O O O O O O O O O Si O O Si O O Hf Hf O O O O Hf O Hf O O O O O O O Hf O O O O Hf Hf O O O Hf Hf O O Hf Hf O O O Hf O O O O O O O Hf Hf O Hf O O O O O O O O Hf O Hf O Hf Hf O O Hf O Hf O Hf O Hf Hf O O Ba Ba O O O Sc Sc O Sc Ba O O Ba O O Sc O", "tags": "000101000001100001110101011000110100001110110110101011000011010011101011212221211122111211212222122122212211221122212211112211121211211221221111111111111111111111", "positions_angstrom": [[4.517, 4.554, 6.041], [3.075, 4.313, 6.734], [4.161, 9.939, 6.058], [9.248, 5.145, 15.758], [8.043, 7.101, 6.124], [4.518, 0.495, 9.986], [4.951, 3.144, 5.384], [3.866, 0.668, 8.539], [1.1, 3.578, 8.401], [8.564, 9.489, 8.49], [5.426, 1.963, 6.401], [2.668, 9.667, 11.178], [3.53, 3.692, 13.41], [9.339, 2.092, 8.129], [1.422, 2.11, 6.294], [8.844, 5.83, 5.527], [1.598, 0.598, 6.874], [0.841, 7.778, 15.238], [3.67, 0.452, 11.388], [10.095, 8.069, 12.948], [9.036, 8.365, 6.186], [3.162, 9.496, 14.054], [6.899, 2.22, 6.967], [9.896, 7.76, 14.5], [2.257, 0.732, 8.353], [4.553, 6.184, 10.757], [10.032, 7.182, 11.567], [7.51, 6.721, 7.621], [4.508, 1.939, 7.755], [8.569, 0.456, 6.232], [1.823, 4.232, 11.323], [2.304, 8.035, 11.178], [5.689, 4.797, 7.148], [3.361, 7.17, 10.219], [2.621, 10.382, 5.839], [6.006, 6.187, 7.92], [9.541, 4.578, 6.243], [8.461, 1.982, 6.748], [5.225, 6.806, 12.087], [5.713, 6.185, 9.53], [10.232, 5.59, 12.015], [9.264, 9.726, 7.022], [9.076, 10.207, 16.039], [3.207, 3.589, 11.817], [1.624, 3.633, 6.848], [4.293, 4.56, 11.021], [4.201, 4.487, 14.694], [5.227, 0.574, 5.586], [2.486, 7.382, 12.62], [0.638, 4.596, 5.983], [10.67, 5.472, 16.476], [5.017, 7.252, 7.199], [0.775, 7.749, 10.667], [4.621, 10.252, 14.085], [9.304, 4.631, 7.876], [4.519, 5.859, 5.05], [5.155, 7.275, 5.573], [0.322, 10.137, 7.067], [8.527, 7.228, 11.052], [3.113, 1.987, 11.482], [6.736, 7.377, 5.189], [3.287, 5.825, 14.946], [4.384, 8.617, 5.152], [4.37, 9.854, 7.698], [10.523, 3.024, 12.806], [9.844, 3.63, 10.348], [0.257, 4.081, 11.662], [8.979, 3.137, 5.726], [5.571, 8.941, 14.249], [10.008, 3.449, 8.761], [4.809, 0.24, 12.502], [9.026, 6.367, 14.647], [3.952, 3.251, 22.546], [3.802, 9.166, 18.353], [9.195, 1.84, 22.061], [3.954, 1.879, 24.021], [2.205, 4.369, 22.244], [1.629, 1.004, 14.862], [0.453, 3.254, 22.542], [4.673, 1.039, 15.047], [7.187, 9.527, 18.767], [3.989, 2.653, 20.296], [5.7, 1.84, 22.06], [3.95, 7.139, 23.992], [10.518, 10.058, 16.797], [5.927, 2.992, 18.358], [3.613, 7.977, 16.256], [2.207, 9.626, 22.232], [5.478, 6.799, 19.918], [7.356, 5.893, 20.052], [7.452, 4.699, 24.065], [2.408, 10.243, 19.449], [3.949, 4.697, 24.066], [0.456, 8.509, 22.512], [5.7, 5.847, 23.63], [9.201, 4.366, 22.25], [2.988, 10.588, 16.983], [3.958, 9.935, 24.05], [9.205, 0.584, 23.638], [0.495, 9.344, 18.761], [5.7, 4.367, 22.254], [0.454, 4.699, 24.059], [7.455, 8.506, 22.517], [4.09, 4.219, 18.631], [0.452, 7.139, 23.984], [5.698, 7.094, 22.038], [7.374, 8.35, 20.412], [9.106, 7.054, 19.962], [5.71, 9.624, 22.235], [2.205, 7.099, 22.034], [8.001, 5.242, 16.798], [7.472, 3.158, 20.407], [7.45, 1.881, 24.022], [0.457, 9.936, 24.05], [0.454, 1.88, 24.012], [9.224, 2.011, 19.928], [3.956, 8.506, 22.514], [7.45, 7.139, 23.993], [2.78, 1.937, 16.212], [7.666, 0.666, 19.825], [0.257, 8.239, 20.384], [9.047, 2.987, 18.2], [9.196, 7.095, 22.035], [7.459, 9.936, 24.056], [1.846, 8.128, 17.908], [4.108, 8.293, 20.209], [2.413, 5.205, 17.892], [2.204, 5.847, 23.623], [10.634, 0.678, 19.51], [7.45, 3.253, 22.547], [2.543, 2.585, 18.253], [5.858, 1.75, 19.933], [9.202, 5.847, 23.625], [5.648, 5.495, 18.136], [9.055, 0.974, 15.054], [5.707, 0.585, 23.639], [2.208, 1.842, 22.059], [7.584, 4.506, 18.665], [9.205, 9.624, 22.233], [2.208, 0.585, 23.636], [7.751, 10.327, 16.977], [2.072, 1.628, 19.957], [2.085, 6.616, 16.525], [9.037, 8.455, 18.46], [0.54, 3.057, 20.282], [6.839, 2.348, 15.858], [7.436, 5.237, 12.438], [8.879, 8.826, 15.17], [4.072, 3.557, 16.039], [4.148, 5.352, 20.179], [0.578, 4.062, 18.029], [3.952, 7.579, 13.85], [5.734, 8.184, 18.222], [10.502, 2.312, 14.67], [6.981, 8.951, 10.086], [1.022, 3.013, 16.289], [9.034, 3.78, 14.966], [6.427, 7.174, 16.01], [9.642, 5.383, 19.038], [5.739, 4.882, 14.438], [1.896, 9.635, 15.614], [5.292, 10.637, 18.883]]}, "run_times": ["melt and quench of 2 cells with the learned potential PET-MAD, 64 runs (162 atoms): 1,989 to 7,762 s each on 4 vCPUs (AMD EPYC, Intel Xeon).", "r²SCAN relaxation, 128 runs (162 atoms): 109 to 644 s each on 16 vCPUs (AMD EPYC, Intel Xeon).", "HSE06 single point, 4 runs (162 atoms): 524 to 730 s each on 16 vCPUs (AMD EPYC)."]}